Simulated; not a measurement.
{"formula": "Ni3Si2O5(OH)4", "space_group": "P31m", "property": "electric field gradients and quadrupole couplings", "method": {"name": "r²SCAN+U+rVV10 (U = 2.4 eV on Ni)", "program": "our DFT code", "known_error": "In our tests on 74 crystals, none a known magnet or with a U, 83 quadrupole couplings lay typically 10% from the measured ones, but small ones can be far off, and in four salts with nearly degenerate d orbitals Fe's Mössbauer splittings were mostly 1.6 to 3 times too large."}, "notes": ["The gradients are for atoms at rest. Vzz is the tensor's principal value of largest size. A coupling is the size of eQVzz/h, for the isotope's tabulated quadrupole moment Q (Stone, IAEA, INDC(NDS)-0833, 2021). A site's number counts its element's sites in the structure's order.", "The gradient at Ni is less sure than the known error says. In our repeats of gradients over 0.3 × 10²¹ V/m² that passed our other checks, our DFT code's and VASP's sizes differed by over a quarter at 17 of 48 sites of Ni and 12 of 44 of Ir, against 4% of all others.", "The gradients are those of the magnetic state, whose order, uneven filling of the orbitals or slight distortion can give a site a gradient or an asymmetry that the structure's symmetry forbids. Where it makes a site's atoms differ, the largest is given. An NQR line leaves out the hyperfine field of that order, which would split it.", "Our tests had no ²H. Where water or a CH₃, NH₃ or NH₄ group turns, a measured coupling is an average, and can be far smaller.", "The remaining notes are on the crystal's structure and ground state.", "In our tests on oxides of divalent Mn or Ni, the gap in r²SCAN with a U was mostly too narrow, by up to 1.8 eV.", "r²SCAN+U+rVV10 can choose the wrong magnetic order, or give one to a crystal that really has none."], "caution": "The crystal's structure or ground state is in some doubt; see the notes after the results.", "structure": {"cell": {"a": 5.285, "c": 7.191}, "sites": [["Ni", "3c", 0.3324, 0, 0], ["H", "1a", 0, 0, 0.2855], ["H", "3c", 0.6553, 0, 0.7303], ["Si", "2b", "1/3", "2/3", 0.3819], ["O", "1a", 0, 0, 0.1518], ["O", "2b", "1/3", "2/3", 0.1602], ["O", "3c", 0.5135, 0, 0.4662], ["O", "3c", 0.6657, 0, 0.864]], "relaxed_in": "r²SCAN+U+rVV10 (U = 2.4 eV on Ni)", "starting_structure": "a calculated one from the Materials Project"}, "values": {"sites": {"Ni": {"Vzz_1e21_V_per_m2": -1.44, "asymmetry": 0.65, "isotope": "61Ni", "quadrupole_coupling_size_MHz": 5.62, "highest_NQR_line_MHz": 3.0}, "H1": {"Vzz_1e21_V_per_m2": 4.58, "asymmetry": 0.0, "isotope": "2H", "quadrupole_coupling_size_MHz": 0.316, "highest_NQR_line_MHz": 0.237}, "H2": {"Vzz_1e21_V_per_m2": 4.3, "asymmetry": 0.01, "isotope": "2H", "quadrupole_coupling_size_MHz": 0.297, "highest_NQR_line_MHz": 0.224}, "Si": {"Vzz_1e21_V_per_m2": -1.96, "asymmetry": 0.0}, "O1": {"Vzz_1e21_V_per_m2": 13.6, "asymmetry": 0.0, "Vzz_axis": "along c (towards a neighbouring H)", "isotope": "17O", "quadrupole_coupling_size_MHz": 8.44, "highest_NQR_line_MHz": 2.53}, "O2": {"Vzz_1e21_V_per_m2": 4.49, "asymmetry": 0.0, "Vzz_axis": "along c (towards a neighbouring Si)", "isotope": "17O", "quadrupole_coupling_size_MHz": 2.78, "highest_NQR_line_MHz": 0.835}, "O3": {"Vzz_1e21_V_per_m2": 8.73, "asymmetry": 0.26, "Vzz_axis": "at right angles to c", "isotope": "17O", "quadrupole_coupling_size_MHz": 5.4, "highest_NQR_line_MHz": 1.6}, "O4": {"Vzz_1e21_V_per_m2": 11.4, "asymmetry": 0.0, "Vzz_axis": "along c (towards a neighbouring H)", "isotope": "17O", "quadrupole_coupling_size_MHz": 7.06, "highest_NQR_line_MHz": 2.12}}}, "ground_state": {"method": "r²SCAN+U+rVV10", "program": "our DFT code", "energy_above_hull_meV_per_atom": 0, "magnetic_order": "ferromagnetic", "kind_of_order_is_decided_in_this_method": false}, "notes_on_the_results": {"notes": ["By Löwdin's projections, O1's p orbital along the axis of Vzz holds 1.49 electrons, and the two across it 1.85 each on average; O3's p orbital along the axis of Vzz holds 1.59 electrons, and the two across it 1.81 each on average; O4's p orbital along the axis of Vzz holds 1.53 electrons, and the two across it 1.84 each on average. These counts move charge from anions to cations, so they compare only between sites with like neighbours, and to about 0.03 electron. In our tests such counts followed large changes of a gradient, but not always those of about 10%.", "The remaining notes are on the crystal's structure and ground state.", "The magnetic order is undecided, since the lowest states are too close to rank with confidence."]}, "run_times": {"this_property": ["Our DFT code, r²SCAN+U+rVV10 single point with electric field gradients (18 atoms, 294 k-points, spin-polarised): 48 s on 16 vCPUs (Intel Xeon).", "Our DFT code, r²SCAN+U+rVV10 single point (18 atoms, 294 k-points, spin-polarised): 69 s on 16 vCPUs (Intel Xeon).", "Together these used 31 vCPU-minutes."]}}